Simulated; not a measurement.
{"formula": "Cs3KCr2Br9", "space_group": "P-3m1", "property": "orbital make-up of the electronic states", "method": {"name": "r²SCAN+U+rVV10 (U = 1 eV on Cr), with Löwdin's projections of the states", "program": "our DFT code", "known_error": "In our tests on eleven compounds of Cr to Ni, VASP's U, which acts on other orbitals than our DFT code's, gave the d states 1 to 9 points more of the valence edge, in one made the lowest empty state another band's, and moved the d states' centre up by up to 0.4 eV and the anion's p down by up to 0.6 in the five where those were compared, while another choice of orbitals often changes a share by 10 to 60% of itself."}, "notes": ["Our DFT code projects the states on free atoms' orbitals, made orthogonal by Löwdin's method, and our own script averages over energy, so counts and shares are approximate.", "A shell's centre is the mean energy of the middle 80% of its filled states, over all its element's atoms, and its marks are the means around their 10% and 90% points. Its count includes its share of the bonds, so a formally empty shell has one too.", "Energies are from the valence-band top, and states are counted down to −17 eV. A shell may have gaps between its marks, so its centre is a mean and needn't be a level. Weight in a distant band can pull a mark far out, and the centre too.", "The U lowers the filled states of the shell that it acts on and raises the empty ones, so these figures depend on its size.", "The shares of the highest filled and the lowest empty state are means over any states that are degenerate with them. Those within 0.3 eV can differ, since a flatter band nearby can outweigh that state.", "The rest of the states lies in shells that aren't named, such as most elements' outer s, or in no orbital, as between the atoms. Most metals' empty p shells aren't projected on, so their neighbours' counts and shares take in part of that weight.", "The empty d shell of Cs isn't projected on, so the other atoms' shares take in part of that weight.", "These states are calculated without spin–orbit coupling, which would split Br 4p and Cs 5p.", "The remaining notes are on the crystal's structure and ground state.", "In our tests on five chlorides and bromides, the gap in r²SCAN with a U was up to 1.5 eV too narrow.", "r²SCAN+U+rVV10 can choose the wrong magnetic order, or give one to a crystal that really has none."], "caution": "The crystal's structure or ground state is in some doubt; see the notes after the results.", "structure": {"cell": {"a": 7.672, "c": 9.673}, "sites": [["Cs", "1a", 0, 0, 0], ["Cs", "2d", "1/3", "2/3", 0.3332], ["K", "1b", 0, 0, 0.5], ["Cr", "2d", "1/3", "2/3", 0.845], ["Br", "3e", 0.5, 0, 0], ["Br", "6i", 0.1779, 0.8221, 0.6961]], "relaxed_in": "r²SCAN+U+rVV10 (U = 1 eV on Cr)", "starting_structure": "a calculated one from the Alexandria database"}, "values": {"filled_shells": {"Cs 5p": {"electrons_per_atom": 6.0, "centre_eV": -7.97, "lower_mark_eV": -8.1, "upper_mark_eV": -7.8}, "K 3p": {"electrons_per_atom": 6.0, "centre_eV": -13.28, "lower_mark_eV": -13.8, "upper_mark_eV": -13.2}, "Cr 3d": {"electrons_per_atom": 4.6, "centre_eV": -2.88, "lower_mark_eV": -4.3, "upper_mark_eV": -1.2}, "Br 4p": {"electrons_per_atom": 5.6, "centre_eV": -2.73, "lower_mark_eV": -4.3, "upper_mark_eV": -1.6}}, "shares_within_0.3_eV_of_the_valence_band_top_percent": {"Cr 3d": 60, "Br 4p": 33, "the rest": 7}, "shares_within_0.3_eV_of_the_conduction_band_bottom_percent": {"Cr 3d": 63, "Br 4p": 30, "the rest": 8}, "shares_of_the_highest_filled_state_percent": {"Cr 3d": 58, "Br 4p": 34, "the rest": 8}, "shares_of_the_lowest_empty_state_percent": {"Cr 3d": 58, "Br 4p": 31, "the rest": 11}, "other_spins_edge_below_the_valence_band_top_eV": 1.33, "other_spins_edge_above_the_conduction_band_bottom_eV": 2.31, "top_and_bottom_have_opposite_spins": false}, "ground_state": {"method": "r²SCAN+U+rVV10", "program": "our DFT code", "energy_above_hull_meV_per_atom": 45, "magnetic_order": "ferromagnetic", "kind_of_order_is_decided_in_this_method": false}, "notes_on_the_results": {"notes": ["The highest energy at which Cs 5p holds most of the states is −7.75 eV, and the next band begins 2.05 eV above that. The highest energy at which K 3p holds most of the states is −13.20 eV, and the next band begins 5.05 eV above that.", "The remaining notes are on the crystal's structure and ground state.", "The magnetic order is undecided, since an order that lay near or below parallel spins in rougher runs has no final run on this structure.", "A distortion to a lower symmetry strains the crystal by up to 1.1% and shifts atoms by up to 0.04 Å, which is averaged out in the structure that is given.", "The electrons with a U may settle in several states, and this is the lowest that a search found in this cell."]}, "run_times": {"this_property": ["Our DFT code, r²SCAN+U+rVV10 single point with density of states (30 atoms, 36 k-points, 240-point k-mesh for the density of states, spin-polarised): 12 min on 16 vCPUs (Intel Xeon)."]}}